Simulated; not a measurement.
{"subject": "Diffusion of one Ru adatom at a B step (with a triangular microfacet), with Mn in every third site of its edge, of Ru(0001)", "series": ["Ru adatoms at a B step (with a triangular microfacet) of Ru(0001), with a solute in its edge, in which the solute changes"], "substrate": "The cell has MnRu₁₀₇ and one adatom, in 8.07 × 19.12 Å at 90°, and is 24.6 Å high. It was cut from the hcp crystal (a = 2.691 Å in PBEsol, and r²SCAN+rVV10's c/a of 1.577), with close-packed rows along x, and its lowest 54 atoms are held. The slab is the vicinal (1 0 -1 8) face, whose straight steps have no kinks and lie only four or five rows apart. The added element's arrangement is a chosen model, and wasn't compared with others, such as mixed, clustered or misfitted ones. The clean slab was relaxed in each semilocal method, also from one random shake, which found nothing lower by over 0.02 eV. No other reconstruction was tried, whatever the real face does.", "method": {"PBEsol": "Plane-wave PAW in the DFT code, with a cutoff of 420 eV (the middle of a smooth one), 4 × 2 k-points shifted off Γ, Gaussian smearing of 0.15 eV extrapolated to zero, and a dipole correction. Spin is collinear, with a free moment. Each site and saddle is converged to 0.03 eV/Å on DFT's own forces, and each saddle's DFT curvature along its path is negative or nearly zero, unless a doubt says otherwise. Forces had an SCF tolerance of 1e-6 eV an atom, which is looser than the default. Each energy had the default, and the program's search for lower electronic states. In a magnetic slab that search keeps the order of the slab's moments.", "r²SCAN+rVV10": "Converged in the same way at its own lattice constant (+0.2%), with a cutoff of 510 eV. PBEsol's points didn't give its barriers, so it had a search of its own, from those paths.", "RPBE": "Converged in the same way at its own lattice constant (+1.6%), with a cutoff of 420 eV. PBEsol's points didn't give its barriers, so it had a search of its own, from those paths.", "search": "The learned potential PET-OMat-S v1.0.0, corrected to this case's 72 PBEsol points, proposed the structures. From 31 unlike places it found 15 sites and traced 11 paths between sites, and 6 exchanges with one surface atom, of which DFT followed the lowest if it came within about 0.6 eV of the hops. Every energy here is DFT's, but which sites a saddle joins, and the stability of each point in other directions, rest on that corrected potential.", "left_out": "The energies have no zero-point or thermal part, and no spin–orbit coupling. The cell is neutral, and the surface has no defects but those named."}, "known_errors": ["Against 5 measured barriers along steps, r²SCAN+rVV10's median error is 35% (0.27 eV), and against 10 measured Ehrlich–Schwoebel barriers it is 0.15 eV (120% of their mean size), with 0.68 eV the worst. PBEsol's are 39% and 136%, and RPBE's 30% and 98%. Always guessing the median measured value would err by 18% and 0.05 eV (44%), so both miss our marks. It was noticed afterwards that one measured descent probably counts from a trap at the step's brink. Counted so, r²SCAN+rVV10's median error falls to 0.10 eV (85%), which still misses. Real steps have kinks, at which descent can be easier. On flat faces, mostly of metals, r²SCAN+rVV10's barriers have a median error of 26% against 87 measurements, which misses our mark of 20%.", "Against 26 measured adsorption energies of metal atoms, nearly all on metals, r²SCAN+rVV10's median error is 26% (0.53 eV; always guessing the measured median gives 15%), and it binds too strongly in 21. That misses our mark of 10%.", "A harder search from other starts, begun on another potential, was made for 7 random cases of this sort (1 slower one had not ended, and may do worse). It changed none of 27 barriers by over 0.03 eV, and 1 more had a value in only one of the searches. Rearranged structures are only met by chance, and it met one over 0.1 eV below the usual search's lowest in none of those cases.", "In 4 random cases at steps, one more layer with a finer k-mesh and more vacuum changed barriers by a mean of 0.02 eV (4% of their mean size) and at most 0.05 eV, and adsorption energies by a mean of 0.01 eV (1% or less of their mean size) and at most 0.01 eV. It changed one case's Ehrlich–Schwoebel barriers by more, from +0.09 to -0.06 eV by a hop, and from -0.07 to -0.16 by exchange. Wider terraces weren't tried. "], "meanings": "An adsorption energy is from the clean slab and the free atom, and is negative where the atom binds. The terrace's hop runs along the step, between the first and second rows behind the edge's own. A barrier for descending counts from the lowest site at the brink, or from the terrace's if the brink has none. An Ehrlich–Schwoebel barrier is the descent's saddle less that of the terrace's hop. In an exchange the adatom takes the place of an atom of the edge, and pushes it out to the step's foot. Exchange on the terrace and along the foot isn't covered, though on some (100) faces it is the terrace's easier move.", "doubts": ["Some of these results are doubtful; see the notes after them."], "energies_eV": {"barrier for hopping along the step's foot": {"PBEsol": 0.596, "r²SCAN+rVV10": 0.917, "RPBE": 0.667}, "barrier for descending by a hop": {"PBEsol": 0.809, "r²SCAN+rVV10": 0.798}, "barrier for descending by exchange": {"PBEsol": 0.292, "RPBE": 0.264}, "energy at the step's foot, from the terrace": {"PBEsol": -0.605, "r²SCAN+rVV10": -0.623, "RPBE": -0.405}, "adsorption energy at the step's foot": {"PBEsol": -6.845, "r²SCAN+rVV10": -5.843, "RPBE": -5.176}}, "not_found": ["The barrier for descending by a hop isn't given in RPBE, as its search took another, lower route than the leading method's, which wasn't confirmed.", "The barrier for descending by exchange isn't given in r²SCAN+rVV10. Its saddle lies 0.22 eV above the lowest site, but it begins at another site, and in r²SCAN+rVV10 the lowest way to there that was traced takes about 0.38 eV."], "agreement_between_methods": ["The barrier for hopping along the step's foot spans 0.321 eV among these 3 methods, or 44% of their mean size.", "The adsorption energy at the step's foot spans 1.669 eV among these 3 methods, or 28% of their mean size.", "They agree on the sign of each energy that more than one of them gives."], "rates_per_second": {"about": "At 25, 100, 250 and 400 °C, for crossing one copy of that saddle from the site that its barrier counts from, by transition-state theory with no tunnelling or recrossing. Every method takes PBEsol's prefactors, which treat the adatom alone, on a held slab, as a quantum harmonic oscillator. The prefactors haven't been checked against measurements, and an error of 0.1 eV in a barrier changes a rate 49-fold at 25 °C and 5.6-fold at 400 °C.", "hopping on the terrace": {"prefactor": "3.8e12, 3.8e12, 3.7e12, 3.7e12 (from vibrations of 3.5, 3.7 and 6.7 THz at the site, and 3.9 and 6.1 THz across the saddle)", "PBEsol": "1.0e0, 3.5e2, 2.6e5, 1.0e7", "r²SCAN+rVV10": "3.9e2, 3.9e4, 7.6e6, 1.4e8", "RPBE": "6.8e0, 1.5e3, 7.6e5, 2.3e7", "fastest_over_slowest": "3.7e2, 1.1e2, 29, 14"}, "hopping along the step's foot": {"prefactor": "1.4e12, 1.4e12, 1.4e12, 1.4e12 (from vibrations of 1.9, 3.3 and 6.2 THz at the site, and 4.9 and 5.7 THz across the saddle)", "PBEsol": "1.1e2, 1.2e4, 2.5e6, 4.7e7", "r²SCAN+rVV10": "4.3e-4, 5.6e-1, 2.0e3, 1.9e5", "RPBE": "7.2e0, 1.3e3, 5.1e5, 1.4e7", "fastest_over_slowest": "2.7e5, 2.2e4, 1.2e3, 2.5e2"}, "descending by a hop": {"prefactor": "2.1e12, 2.1e12, 2.1e12, 2.1e12 (from vibrations of 2.9, 3.3 and 6.4 THz at the site, and 4.2 and 6.9 THz across the saddle)", "PBEsol": "4.5e-2, 2.5e1, 3.4e4, 1.9e6", "r²SCAN+rVV10": "6.9e-2, 3.6e1, 4.4e4, 2.3e6", "fastest_over_slowest": "1.5, 1.4, 1.3, 1.2"}, "descending by exchange": {"prefactor": "3.8e12, 3.8e12, 3.7e12, 3.7e12 (assumed to be that for hopping on the terrace, so these rates may be tenfold off or more)", "PBEsol": "4.4e7, 4.3e8, 5.8e9, 2.4e10", "RPBE": "1.3e8, 1.0e9, 1.1e10, 3.9e10", "fastest_over_slowest": "3, 2.4, 1.9, 1.6"}}, "sites_and_saddles_in_PBEsol": {"terrace site": {"nearest_neighbours_A": "1 Ru at 2.35, 2 Ru at 2.36", "distance_beyond_the_edge's_row_A": -3.72, "height_over_the_edge's_row_A": 1.74, "most_displaced_atom_of_the_slab": "Ru, by 0.17 Å", "adatom's_Bader_charge_e": -0.06, "adatom's_Hirshfeld_moment_muB_along_the_top_layer's": 0.08, "change_in_the_work_function_eV": -0.26, "atoms_around_the_adatom_A": "Ru 0.00 0.00 0.00; Ru 0.00 1.99 -1.24; Ru -1.45 -0.51 -1.80; Ru 1.45 -0.51 -1.80; Ru -2.70 1.84 -1.32; Ru 2.70 1.84 -1.32; Ru 0.00 -2.72 -2.35; Ru 0.00 0.79 -3.66"}, "saddle on the terrace": {"nearest_neighbours_A": "2 Ru at 2.30, 1 Ru at 2.64", "distance_beyond_the_edge's_row_A": -3.21, "height_over_the_edge's_row_A": 1.78, "most_displaced_atom_of_the_slab": "Ru, by 0.25 Å", "adatom's_Bader_charge_e": -0.06, "adatom's_Hirshfeld_moment_muB_along_the_top_layer's": -0.42, "change_in_the_work_function_eV": -0.23, "adatom's_rough_share_of_the_motion_along_the_path": 0.9, "atoms_around_the_adatom_A": "Ru 0.00 0.00 0.00; Ru 0.55 -1.06 -1.97; Ru -1.01 1.53 -1.39; Ru 1.80 1.37 -1.37; Ru -2.24 -0.93 -1.95; Ru 0.45 3.57 -1.00; Ru 3.17 -0.93 -1.98; Ru -0.90 0.31 -3.79; Ru -3.64 1.34 -1.49; Ru -0.89 -3.20 -2.51; Ru 0.42 2.57 -3.29"}, "site at the brink": {"energy_over_the_terrace_site_eV": 0.114, "nearest_neighbours_A": "1 Mn at 2.25, 2 Ru at 2.38", "distance_beyond_the_edge's_row_A": -1.22, "height_over_the_edge's_row_A": 1.65, "most_displaced_atom_of_the_slab": "Mn, by 0.20 Å", "adatom's_Bader_charge_e": -0.19, "adatom's_Hirshfeld_moment_muB_along_the_top_layer's": -0.2, "change_in_the_work_function_eV": -0.22, "atoms_around_the_adatom_A": "Ru 0.00 0.00 0.00; Mn 0.00 1.78 -1.36; Ru -1.44 -0.69 -1.77; Ru 1.44 -0.69 -1.77; Ru 2.70 1.55 -1.31; Ru -2.70 1.55 -1.31; Ru 0.00 0.60 -3.61; Ru 0.00 -2.92 -2.30"}, "saddle of the descent by a hop": {"energy_over_the_terrace_site_eV": 0.924, "nearest_neighbours_A": "1 Mn at 2.05, 1 Ru at 2.31", "distance_beyond_the_edge's_row_A": 0.72, "height_over_the_edge's_row_A": 1.35, "most_displaced_atom_of_the_slab": "Mn, by 0.22 Å", "adatom's_Bader_charge_e": -0.12, "adatom's_Hirshfeld_moment_muB_along_the_top_layer's": 0.0, "change_in_the_work_function_eV": -0.2, "adatom's_rough_share_of_the_motion_along_the_path": 0.95, "atoms_around_the_adatom_A": "Ru 0.00 0.00 0.00; Mn 1.22 -0.44 -1.59; Ru -1.76 -0.41 -1.45; Ru -0.26 -2.53 -1.91; Ru -0.27 0.95 -3.17; Ru 3.73 -0.41 -1.49; Ru 2.42 -2.58 -1.95; Ru 2.41 0.96 -3.20; Ru 1.06 -1.36 -3.79"}, "saddle of the descent by exchange": {"energy_over_the_terrace_site_eV": 0.406, "nearest_neighbours_A": "1 Mn at 2.25, 2 Ru at 2.41", "distance_beyond_the_edge's_row_A": -0.65, "height_over_the_edge's_row_A": 1.13, "most_displaced_atom_of_the_slab": "Mn, by 1.21 Å, with its neighbours 1 Ru at 2.25, 2 Ru at 2.44 Å", "adatom's_Bader_charge_e": -0.2, "adatom's_Hirshfeld_moment_muB_along_the_top_layer's": -0.26, "change_in_the_work_function_eV": -0.12, "adatom's_rough_share_of_the_motion_along_the_path": 0.44, "atoms_around_the_adatom_A": "Ru 0.00 0.00 0.00; Mn 0.00 2.13 -0.73; Ru 1.43 -1.33 -1.42; Ru -1.43 -1.33 -1.42; Ru -2.69 0.88 -0.92; Ru 2.70 0.88 -0.92; Ru 0.00 -0.05 -3.20; Ru 1.37 2.25 -2.74; Ru -1.37 2.25 -2.74; Ru 0.00 -3.59 -1.94"}, "site at the step's foot": {"energy_over_the_terrace_site_eV": -0.605, "nearest_neighbours_A": "1 Ru at 2.47, 1 Ru at 2.50, 1 Ru at 2.51, 2 Ru at 2.62", "distance_beyond_the_edge's_row_A": 2.36, "height_over_the_edge's_row_A": -0.1, "most_displaced_atom_of_the_slab": "Ru, by 0.11 Å", "adatom's_Bader_charge_e": -0.07, "adatom's_Hirshfeld_moment_muB_along_the_top_layer's": -0.06, "change_in_the_work_function_eV": -0.05, "atoms_around_the_adatom_A": "Ru 0.00 0.00 0.00; Ru 0.00 -1.02 -2.25; Ru 1.38 1.27 -1.66; Ru -1.38 1.27 -1.66; Ru 1.30 -2.24 -0.42; Ru -1.30 -2.23 -0.42; Ru 2.71 -0.97 -2.18; Ru -2.71 -0.97 -2.18; Ru 0.00 3.59 -1.22; Ru 0.00 1.00 -3.91"}, "saddle along the step's foot": {"energy_over_the_terrace_site_eV": -0.009, "nearest_neighbours_A": "1 Ru at 2.34, 1 Ru at 2.36, 1 Ru at 2.71, 1 Ru at 2.72", "distance_beyond_the_edge's_row_A": 2.24, "height_over_the_edge's_row_A": 0.02, "most_displaced_atom_of_the_slab": "Ru, by 0.11 Å", "adatom's_Bader_charge_e": -0.03, "adatom's_Hirshfeld_moment_muB_along_the_top_layer's": -0.08, "change_in_the_work_function_eV": -0.09, "adatom's_rough_share_of_the_motion_along_the_path": 0.95, "atoms_around_the_adatom_A": "Ru 0.00 0.00 0.00; Ru 0.06 -2.29 -0.48; Ru 0.05 1.46 -1.85; Ru -1.30 -0.84 -2.22; Ru 1.38 -0.83 -2.19; Mn -2.65 -2.12 -0.46; Ru -2.64 1.41 -1.80; Ru 2.69 -2.20 -0.48; Ru 2.73 1.42 -1.81; Ru -1.30 3.73 -1.33; Ru 1.38 3.73 -1.33"}}, "clean_surface": {"work_function_eV": {"PBEsol": 4.81, "r²SCAN+rVV10": 4.76, "RPBE": 4.5}, "largest_Hirshfeld_moment_of_an_atom_muB": {"PBEsol": 3.34, "r²SCAN+rVV10": 4.17, "RPBE": 3.81}}, "free_atom": {"moment_muB": {"PBEsol": 4.0, "r²SCAN+rVV10": 4.0, "RPBE": 4.0}}, "notes_on_the_results": {"doubts": ["The separate search in r²SCAN+rVV10 gave a lower barrier for hopping on the terrace. Its saddle isn't quite PBEsol's, so the difference may be a missed path's, and not the functional's.", "At the saddle of the descent by a hop the curvature along the estimated path is +0.34 eV/Å² in RPBE, so it may be a shallow dip beside a slightly higher saddle.", "For the saddle of the descent by exchange, the program warned in r²SCAN+rVV10 that a lower magnetic order may exist.", "For the terrace site, saddle on the terrace, site at the brink, saddle of the descent by a hop, saddle of the descent by exchange, site at the step's foot, saddle along the step's foot and clean slab, the program warned in r²SCAN+rVV10 that it couldn't confirm the electronic state as the lowest.", "The methods give the adatom unlike spins at its lowest site, with 0.1 μB in PBEsol, 1.6 μB in r²SCAN+rVV10 and 0.1 μB in RPBE."]}, "run_times": ["r²SCAN+rVV10 relaxation of a bulk metal in the DFT code (2 atoms): 12 s on 8 vCPUs (AMD EPYC).", "r²SCAN+rVV10 relaxation of a clean slab (108 atoms): 5,146 s on 16 vCPUs (AMD EPYC).", "PBEsol relaxation of a bulk metal in the DFT code (2 atoms): 8 s on 8 vCPUs (AMD EPYC).", "PBEsol relaxation of a clean slab, 2 runs (108 atoms): 257 to 852 s each on 16 vCPUs (AMD EPYC).", "search for sites and paths on the learned potential PET-OMat-S v1.0.0 (109 atoms): 723 s on 8 vCPUs (AMD EPYC).", "PBEsol single points that steer the search in the DFT code, 14 runs (109 atoms): 472 to 1,606 s each on 16 vCPUs (AMD EPYC).", "search for sites and paths on the learned potential PET-OMat-S v1.0.0, corrected to the DFT points so far, 14 runs (109 atoms): 223 to 846 s each on 8 vCPUs (AMD EPYC, Intel Xeon).", "PBEsol points that settle a minimum, and its search for lower states, in the DFT code, 4 runs (109 atoms): 791 to 1,125 s each on 16 vCPUs (AMD EPYC).", "PBEsol points that settle a saddle, and its search for lower states, in the DFT code, 9 runs (109 atoms): 1,125 to 2,616 s each on 16 vCPUs (AMD EPYC).", "PBEsol single point of a clean slab, with the search for lower states, in the DFT code (108 atoms): 1,612 s on 16 vCPUs (AMD EPYC).", "PBEsol states of a free atom in the DFT code (1 atoms): 14 s on 8 vCPUs (AMD EPYC).", "PBEsol single points for the adatom's vibrations in the DFT code, 6 runs (109 atoms): 442 to 1,494 s each on 16 vCPUs (AMD EPYC).", "r²SCAN+rVV10 single point of a clean slab, with the search for lower states, in the DFT code (108 atoms): 5,744 s on 16 vCPUs (AMD EPYC).", "r²SCAN+rVV10 states of a free atom in the DFT code (1 atoms): 43 s on 8 vCPUs (AMD EPYC).", "r²SCAN+rVV10 points that settle a minimum, and its search for lower states, in the DFT code, 3 runs (109 atoms): 3,053 to 4,537 s each on 32 vCPUs (AMD EPYC).", "r²SCAN+rVV10 points that settle a saddle, and its search for lower states, in the DFT code, 7 runs (109 atoms): 3,405 to 6,299 s each on 32 vCPUs (AMD EPYC, Intel Xeon).", "r²SCAN+rVV10 single points that steer the search in the DFT code, 6 runs (109 atoms): 98 to 199 s each on one H100.", "r²SCAN+rVV10 points that settle a minimum, and its search for lower states, in the DFT code (109 atoms): 266 s on one H100.", "r²SCAN+rVV10 points that settle a saddle, and its search for lower states, in the DFT code, 2 runs (109 atoms): 264 to 491 s each on one H100.", "RPBE relaxation of a bulk metal in the DFT code (2 atoms): 8 s on 8 vCPUs (AMD EPYC).", "RPBE relaxation of a clean slab, 2 runs (108 atoms): 261 to 1,097 s each on 16 vCPUs (AMD EPYC).", "RPBE single point of a clean slab, with the search for lower states, in the DFT code (108 atoms): 2,519 s on 16 vCPUs (Intel Xeon).", "RPBE states of a free atom in the DFT code (1 atoms): 16 s on 8 vCPUs (AMD EPYC).", "RPBE points that settle a minimum, and its search for lower states, in the DFT code, 3 runs (109 atoms): 923 to 1,646 s each on 16 vCPUs (AMD EPYC).", "RPBE points that settle a saddle, and its search for lower states, in the DFT code, 9 runs (109 atoms): 1,444 to 3,176 s each on 16 vCPUs (AMD EPYC).", "RPBE single points that steer the search in the DFT code, 6 runs (109 atoms): 327 to 1,308 s each on 16 vCPUs (AMD EPYC).", "search for sites and paths on the learned potential PET-OMat-S v1.0.0, corrected to the DFT points so far, 2 runs (109 atoms): 346 to 485 s each on 16 vCPUs (AMD EPYC)."]}